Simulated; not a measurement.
{"what": "Decomposition of AlBr2I in the gas", "formula": "AlBr2I", "about": "The first step by which one uncharged molecule falls into two, in the gas, which competes with atomic layer deposition. Routes of several steps, chains of radicals, reactions between molecules and those on surfaces weren't searched, and any of them can be far faster. The molecule is a precursor, a co-reactant or a possible by-product of a cycle that deposits a conductor, and may never have been made. Formulas show which atoms are joined, and no multiple bonds.", "method": {"program": "The DFT code, in Gaussian basis sets, with all electrons and scalar relativity (X2C), but for the values that are marked as in plane waves.", "search": "The learned potential OrbMol-v2 searched each species' shapes, conformers and spins. It also ranked the breaking of every bond outside a ring, and the usual eliminations, in which an atom or group moves through a ring of up to six to another that then leaves. It sought the saddles of up to six with low products. DFT followed the loss of each ligand from a metal, and what the potential found likeliest of the rest. Retro-ene steps, those that break two bonds of a ring, and most within one alkyl group weren't searched.", "structures": "The lowest few forms of each low spin, and the saddles, were relaxed in PBE0-D3(BJ), which also gave the harmonic vibrations. That used x2c-TZVPPall on C and H, and the energies' basis on other atoms.", "energies": "Single points on those structures, each with a search for lower electronic states, in x2c-TZVPPall (quadruple zeta from K on) with added diffuse functions, and with no counterpoise correction. Open shells are unrestricted, and so is a singlet where that lowers it. Each species has the spin that is lowest in ωB97M-V, which is the main method, and a saddle has the molecule's. ωB97M(2) is a double hybrid, which can fail badly for a partly filled d shell.", "CCSD(T)": "On restricted Hartree–Fock orbitals, in x2c-TZVPPall, plus MP2's change on going to x2c-QZVPPall with added diffuse functions. Hf to Hg instead have cc-pwCVTZ-PP and cc-pwCVQZ-PP, with core potentials. The valence is correlated, with any shells just under it. It isn't extrapolated to a complete basis.", "plane_waves": "Four functionals that are used on metals' surfaces are shown for comparison, and enter no rate. They are PAW single points on the same structures and spins, with 10 Å or more between periodic images, and cutoffs centred on 510 or 570 eV. RPBE has no dispersion, and optB88-vdW is close kin to rev-vdW-DF2, so their agreement shows little.", "thermal_terms": "An ideal gas of rigid rotors with unscaled harmonic vibrations, in one conformer. The entropy of modes under about 100 cm⁻¹ is damped by Grimme's formula. All the methods share these terms, and the spin–orbit shift.", "charges_and_bond_orders": "Intrinsic charges come from the DFT code's own form of intrinsic atomic orbitals, and bond orders are Wiberg–Mayer indices in similar orbitals.", "rates": "A channel with a saddle has transition-state theory's rate, with no tunnelling. One without is a rough ceiling, as no path was calculated: the equilibrium constant, times the rate at which its products would rejoin at every collision of hard spheres 5 Å across. That ceiling and kT/h cap every channel. A barrier to rejoining, a change of spin or the need to line up can make the real rate lower by powers of ten. Each is then slowed to 100 Pa of N2 by Lindemann and Hinshelwood's formula, with strong collisions and harmonic states. They're forward rates alone, and an error of 10 kJ/mol changes one 8-fold at 300 °C. The shared entropies' error can be tenfold too, and isn't in the spread."}, "check_against_measurements": "On 36 measured main-group bond enthalpies (nearly all to H, halogens or alkyls, and none of them to Ga or In), ωB97M-V is off by a mean of 10 kJ/mol (3.1%), and passes the marks that were set beforehand. Those had too few cases like this molecule's fastest channel to check it. Against 5 measured rates of silanes' and aluminium alkyls' eliminations at high pressure, the rates were off by a mean factor of 18.1 in ωB97M-V, 19.8 in PBE0-D3(BJ) and 86.0 in r²SCAN-D4. As free-energy barriers, in ωB97M-V, 8 differences between them of over 0.2 eV (0.68 on average) were 29% off, and 100% had the right sign. So ωB97M-V missed our pass mark (tenfold, with differences under 50% off and 85% right in sign). No transition metal's rate was checked, nor the slowing at low pressure.", "searched": {"starts_of_the_molecule": 20, "channels_ranked_by_the_learned_potential": 4, "saddles_sought": 0, "saddles_that_it_found": 0}, "channels": [{"reaction": "AlBr2I → AlBr2 + I", "how": "a ligand leaves the metal", "products_less_the_molecule": {"enthalpy_at_298_K_kJ_per_mol": {"ωB97M-V": 321.6, "PBE0-D3(BJ)": 319.0, "r²SCAN-D4": 316.1, "ωB97M(2)": 329.2, "CCSD(T)": 329.9}, "agreement": "They agree on its sign, and span 14 kJ/mol, or 4% of ωB97M-V's.", "the_same_in_plane_waves": {"rev-vdW-DF2": 305.7, "r²SCAN+rVV10": 317.1, "optB88-vdW": 304.3, "RPBE": 285.4}, "spin–orbit_shift_within_those_kJ_per_mol (self-consistent two-component PBE0's)": -31.8, "PBE0-D3(BJ)_entropy_at_298_K_and_1_bar_J_per_mol_K": 131}, "ceiling_on_the_forward_rate_at_300_°C": {"log10_per_s_in_100_Pa_of_N2": {"ωB97M-V": -15.9, "PBE0-D3(BJ)": -15.7, "r²SCAN-D4": -15.5, "ωB97M(2)": -16.6, "CCSD(T)": -16.6}, "in_ωB97M-V": {"at_high_pressure": {"log10_per_s": -12.7, "Arrhenius_energy_kJ_per_mol": 321, "log10_of_the_prefactor_per_s": 16.5}, "log10_of_the_share_of_10_Pa_of_this_reactant_that_this_step_alone_would_split_at_equilibrium": -9.2}}}, {"reaction": "AlBr2I → AlBrI + Br", "how": "a ligand leaves the metal", "products_less_the_molecule": {"enthalpy_at_298_K_kJ_per_mol": {"ωB97M-V": 399.0, "PBE0-D3(BJ)": 391.7, "r²SCAN-D4": 394.7, "ωB97M(2)": 404.4, "CCSD(T)": 404.7}, "agreement": "They agree on its sign, and span 13 kJ/mol, or 3% of ωB97M-V's.", "the_same_in_plane_waves": {"rev-vdW-DF2": 381.0, "r²SCAN+rVV10": 396.3, "optB88-vdW": 379.5, "RPBE": 359.0}, "spin–orbit_shift_within_those_kJ_per_mol (self-consistent two-component PBE0's)": -16.0, "PBE0-D3(BJ)_entropy_at_298_K_and_1_bar_J_per_mol_K": 139}, "ceiling_on_the_forward_rate_at_300_°C": {"log10_per_s_in_100_Pa_of_N2": {"ωB97M-V": -22.5, "PBE0-D3(BJ)": -21.9, "r²SCAN-D4": -22.1, "ωB97M(2)": -23.0, "CCSD(T)": -23.0}, "in_ωB97M-V": {"at_high_pressure": {"log10_per_s": -19.4, "Arrhenius_energy_kJ_per_mol": 398, "log10_of_the_prefactor_per_s": 16.9}, "log10_of_the_share_of_10_Pa_of_this_reactant_that_this_step_alone_would_split_at_equilibrium": -12.5}}}], "these_channels_together": {"conditions": "10 Pa of the vapour in 100 Pa of N2. In ωB97M-V at 300 °C the fastest is AlBr2I → AlBr2 + I, which has only a ceiling. It's for single molecules, with no oligomer counted.", "fastest_of_them_at_300_°C": "the same in every method", "log10_of_the_ceiling_on_the_forward_rate_per_s": {"100 °C": {"ωB97M-V": -30.9, "PBE0-D3(BJ)": -30.6, "r²SCAN-D4": -30.2, "ωB97M(2)": -32.0, "CCSD(T)": -32.0}, "200 °C": {"ωB97M-V": -21.8, "PBE0-D3(BJ)": -21.5, "r²SCAN-D4": -21.2, "ωB97M(2)": -22.6, "CCSD(T)": -22.7}, "300 °C": {"ωB97M-V": -15.9, "PBE0-D3(BJ)": -15.7, "r²SCAN-D4": -15.5, "ωB97M(2)": -16.6, "CCSD(T)": -16.6}, "400 °C": {"ωB97M-V": -11.9, "PBE0-D3(BJ)": -11.7, "r²SCAN-D4": -11.5, "ωB97M(2)": -12.4, "CCSD(T)": -12.5}}, "spread_across_methods_in_powers_of_ten": {"100 °C": 1.8, "200 °C": 1.4, "300 °C": 1.2, "400 °C": 1.0}, "°C_at_which_the_ceiling_on_the_forward_rate_reaches_0.01_per_s": {"ωB97M-V": "over 800", "PBE0-D3(BJ)": "over 800", "r²SCAN-D4": "over 800", "ωB97M(2)": "over 800", "CCSD(T)": "over 800"}, "°C_at_which_AlBr2I → AlBr2 + I_alone_would_split_1%_of_10_Pa_of_its_reactant_at_equilibrium": {"ωB97M-V": "over 800", "PBE0-D3(BJ)": "over 800", "r²SCAN-D4": "over 800", "ωB97M(2)": "over 800", "CCSD(T)": "over 800"}}, "species": [{"species": "AlBr2I", "spin_in_ωB97M-V": "singlet", "in_PBE0-D3(BJ)": {"ligands": [{"ligand": "Br", "count": 2, "distances_Å": {"Al–Br": [2.228]}, "summed_bond_order": 1.02, "intrinsic_charge_e": -0.27}, {"ligand": "I", "count": 1, "distances_Å": {"Al–I": [2.444]}, "summed_bond_order": 1.11, "intrinsic_charge_e": -0.16}], "centre's_charge_e": {"intrinsic": 0.7, "Bader": 2.26}, "dipole_moment_D": 0.35, "highest_filled_level_eV": -8.1, "orbital_gap_eV": 6.31, "zero_point_energy_kJ_per_mol": 8.9, "entropy_at_298_K_J_per_mol_K": 361, "atoms_Å": "Al 0.000 0.000 0.000; Br 1.757 0.844 -1.080; Br 0.145 -2.027 0.914; I -2.070 1.286 0.182"}}, {"species": "AlBr2", "spin_in_ωB97M-V": "doublet", "in_PBE0-D3(BJ)": {"ligands": [{"ligand": "Br", "count": 2, "distances_Å": {"Al–Br": [2.262]}, "summed_bond_order": 1.08, "intrinsic_charge_e": -0.28}], "centre's_charge_e": {"intrinsic": 0.57, "Bader": 1.55}, "atoms_Å": "Al 0.000 0.000 0.000; Br 1.201 1.010 1.630; Br 0.236 -2.224 -0.338"}}, {"species": "I", "spin_in_ωB97M-V": "doublet"}, {"species": "AlBrI", "spin_in_ωB97M-V": "doublet", "in_PBE0-D3(BJ)": {"ligands": [{"ligand": "Br", "count": 1, "distances_Å": {"Al–Br": [2.264]}, "summed_bond_order": 1.07, "intrinsic_charge_e": -0.28}, {"ligand": "I", "count": 1, "distances_Å": {"Al–I": [2.492]}, "summed_bond_order": 1.17, "intrinsic_charge_e": -0.17}], "centre's_charge_e": {"intrinsic": 0.46, "Bader": 1.49}, "atoms_Å": "Al 0.000 0.000 0.000; Br 1.167 1.065 1.621; I 0.396 -2.427 -0.406"}}, {"species": "Br", "spin_in_ωB97M-V": "doublet"}], "relaxed_again_in_plane_waves": {"method": "From the same search, relaxed in rev-vdW-DF2 with the spin held, and with vibrations by finite differences. Its entropy is harmonic, at 1 bar, with softer modes raised to 50 cm⁻¹.", "species": [{"species": "AlBr2I", "in_rev-vdW-DF2": {"spin": "singlet", "entropy_at_298_K_J_per_mol_K": 368, "wavenumbers_cm⁻¹_(imaginary_as_negative)": "74 81 152 196 448 482"}}]}, "run_times": ["search over shapes, conformers and spins, with the learned potential OrbMol-v2, 3 runs (3 to 4 atoms): 9 to 15 s each on 4 vCPUs (AMD EPYC, Intel Xeon).", "rev-vdW-DF2 relaxations and vibrations in plane waves, in the DFT code (4 atoms): 344 s on 8 vCPUs (AMD EPYC).", "single points in four functionals in plane waves, in the DFT code, 6 runs (1 to 4 atoms): 82 to 297 s each on 8 vCPUs (AMD EPYC).", "PBE0-D3(BJ) relaxations and vibrations, in the DFT code, 5 runs (1 to 4 atoms): 6 to 242 s each on 4 vCPUs (AMD EPYC).", "single points in four functionals, with PBE0's charges and bond orders, in the DFT code, 5 runs (1 to 4 atoms): 5 to 62 s each on 4 vCPUs (AMD EPYC).", "survey of the ways to fall apart, with the learned potential OrbMol-v2 (4 atoms): 22 s on 4 vCPUs (AMD EPYC).", "PBE0 single points without and with spin–orbit coupling, in the DFT code, 5 runs (1 to 4 atoms): 3 to 32 s each on 4 vCPUs (AMD EPYC).", "CCSD(T) in a triple-zeta basis, and MP2 in a quadruple-zeta one, in the DFT code, 3 runs (3 to 4 atoms): 22 to 30 s each on 8 vCPUs (AMD EPYC).", "CCSD(T) in a triple-zeta basis, and MP2 in a quadruple-zeta one, in the DFT code, 2 runs (1 atoms): 4 to 5 s each on 4 vCPUs (AMD EPYC)."]}